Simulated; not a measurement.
{"series": "The ions of LaI₃₋ₙ(OH)ₙ, in the gas", "what_changes": "the number of I ligands that OH replaces, n", "about": "These values are gathered from the members' own records, and the series may have further members that aren't given here. A pair of members is compared in the methods that have both. The methods disagree on it if two put it in opposite orders, each by more than any stated margin, and it's otherwise too close to tell if one is within that margin. Signs are counted likewise. A percentage is null where the mean size is within the margin. Agreement between methods doesn't show that they're right.", "quantities": [{"quantity": "the vertical ionisation energy, in eV", "methods_and_checks": ["Single points in PySCF, in a triple-zeta basis with diffuse functions (quadruple zeta for CCSD(T)), on ωB97X-D3(BJ) structures, with a shared spin–orbit shift and, unless the value is vertical, zero-point energy. A member may never have been made. The check that follows covers only the members that are marked as within it. On 24 measured vertical ionisation energies of transition metals' compounds (d⁰ and d¹⁰ halides and oxides, metallocenes and two carbonyls), ωB97M-V is off by a mean of 0.22 eV (2.3%), which passes the limit of 5% that was set beforehand, as do its trends."], "members": [{"member": "LaI3", "note": "It's within the check.", "ωB97M-V": 9.59, "PBE0-D3(BJ)": 9.08, "r²SCAN-D4": 8.88, "B2GP-PLYP-D3(BJ)": 9.46, "CCSD(T)": 9.53}, {"member": "LaI2(OH)", "ωB97M-V": 9.26, "PBE0-D3(BJ)": 8.86, "r²SCAN-D4": 8.7, "B2GP-PLYP-D3(BJ)": 9.17, "CCSD(T)": 9.22}, {"member": "La(OH)3", "ωB97M-V": 10.34, "PBE0-D3(BJ)": 9.66, "r²SCAN-D4": 9.24, "B2GP-PLYP-D3(BJ)": 10.1, "CCSD(T)": 10.41}], "agreement": {"margin": 0.05, "all methods": {"on_each_member's_sign": {"agree": 3, "disagree": 0}, "on_each_pair's_order": {"agree": 3, "disagree": 0}}, "PBE0-D3(BJ) against ωB97M-V": {"on_each_member's_sign": {"agree": 3, "disagree": 0}, "on_each_pair's_order": {"agree": 3, "disagree": 0}, "mean_difference": -0.53, "mean_absolute_difference_as_percent_of_the_mean_size": 5.4, "mean_absolute_difference_in_changes_between_members_as_percent_of_their_mean_size": 25.9}, "r²SCAN-D4 against ωB97M-V": {"on_each_member's_sign": {"agree": 3, "disagree": 0}, "on_each_pair's_order": {"agree": 3, "disagree": 0}, "mean_difference": -0.79, "mean_absolute_difference_as_percent_of_the_mean_size": 8.1, "mean_absolute_difference_in_changes_between_members_as_percent_of_their_mean_size": 50.0}, "B2GP-PLYP-D3(BJ) against ωB97M-V": {"on_each_member's_sign": {"agree": 3, "disagree": 0}, "on_each_pair's_order": {"agree": 3, "disagree": 0}, "mean_difference": -0.153, "mean_absolute_difference_as_percent_of_the_mean_size": 1.6, "mean_absolute_difference_in_changes_between_members_as_percent_of_their_mean_size": 13.9}, "CCSD(T) against ωB97M-V": {"on_each_member's_sign": {"agree": 3, "disagree": 0}, "on_each_pair's_order": {"agree": 3, "disagree": 0}, "mean_difference": -0.01, "mean_absolute_difference_as_percent_of_the_mean_size": 0.6, "mean_absolute_difference_in_changes_between_members_as_percent_of_their_mean_size": 12.0}}}, {"quantity": "the adiabatic ionisation energy, in eV", "methods_and_checks": ["Single points in PySCF, in a triple-zeta basis with diffuse functions (quadruple zeta for CCSD(T)), on ωB97X-D3(BJ) structures, with a shared spin–orbit shift and, unless the value is vertical, zero-point energy. A member may never have been made. Each ion has the lowest form that any start reached. Other isomers weren't searched for, and may lie lower. The check that follows covers only the members that are marked as within it. On 23 measured adiabatic ionisation energies of transition metals' compounds (small oxides, carbonyls, Cp compounds and three monofluorides), ωB97M-V is off by a mean of 0.22 eV (2.9%), which passes the limit of 5% that was set beforehand, as do its trends."], "members": [{"member": "LaI3", "note": "LaI3⁺ has 1 new I–I contact at a bonding distance (3.17 Å). So this value isn't comparable with an intact ion's.", "ωB97M-V": 8.69, "PBE0-D3(BJ)": 8.51, "r²SCAN-D4": 8.52, "B2GP-PLYP-D3(BJ)": 8.58, "CCSD(T)": 8.72}, {"member": "LaI2(OH)", "note": "LaI2(OH)⁺ has 1 new I–I contact at a bonding distance (3.16 Å). So this value isn't comparable with an intact ion's.", "ωB97M-V": 8.3, "PBE0-D3(BJ)": 8.15, "r²SCAN-D4": 8.14, "B2GP-PLYP-D3(BJ)": 8.24, "CCSD(T)": 8.36}, {"member": "La(OH)3", "ωB97M-V": 9.18, "PBE0-D3(BJ)": 8.95, "r²SCAN-D4": 8.77, "B2GP-PLYP-D3(BJ)": 9.25, "CCSD(T)": 9.34}], "agreement": {"margin": 0.05, "all methods": {"on_each_member's_sign": {"agree": 3, "disagree": 0}, "on_each_pair's_order": {"agree": 3, "disagree": 0}}, "PBE0-D3(BJ) against ωB97M-V": {"on_each_member's_sign": {"agree": 3, "disagree": 0}, "on_each_pair's_order": {"agree": 3, "disagree": 0}, "mean_difference": -0.187, "mean_absolute_difference_as_percent_of_the_mean_size": 2.1, "mean_absolute_difference_in_changes_between_members_as_percent_of_their_mean_size": 9.1}, "r²SCAN-D4 against ωB97M-V": {"on_each_member's_sign": {"agree": 3, "disagree": 0}, "on_each_pair's_order": {"agree": 3, "disagree": 0}, "mean_difference": -0.247, "mean_absolute_difference_as_percent_of_the_mean_size": 2.8, "mean_absolute_difference_in_changes_between_members_as_percent_of_their_mean_size": 28.4}, "B2GP-PLYP-D3(BJ) against ωB97M-V": {"on_each_member's_sign": {"agree": 3, "disagree": 0}, "on_each_pair's_order": {"agree": 3, "disagree": 0}, "mean_difference": -0.0333, "mean_absolute_difference_as_percent_of_the_mean_size": 0.9, "mean_absolute_difference_in_changes_between_members_as_percent_of_their_mean_size": 20.5}, "CCSD(T) against ωB97M-V": {"on_each_member's_sign": {"agree": 3, "disagree": 0}, "on_each_pair's_order": {"agree": 3, "disagree": 0}, "mean_difference": 0.0833, "mean_absolute_difference_as_percent_of_the_mean_size": 1.0, "mean_absolute_difference_in_changes_between_members_as_percent_of_their_mean_size": 14.8}}}, {"quantity": "the adiabatic electron affinity, in eV", "methods_and_checks": ["Single points in PySCF, in a triple-zeta basis with diffuse functions (quadruple zeta for CCSD(T)), on ωB97X-D3(BJ) structures, with a shared spin–orbit shift and, unless the value is vertical, zero-point energy. A member may never have been made. Each ion has the lowest form that any start reached. Other isomers weren't searched for, and may lie lower. The check that follows covers only the members that are marked as within it. On 36 measured adiabatic electron affinities of transition metals' compounds (mostly oxides and carbonyls, with only two halides), ωB97M-V is off by a mean of 0.20 eV (9.8%), which passes the limit of 12% that was set beforehand, as do its trends."], "members": [{"member": "LaI3", "ωB97M-V": 1.84, "PBE0-D3(BJ)": 1.87, "r²SCAN-D4": 1.93, "B2GP-PLYP-D3(BJ)": 1.85, "CCSD(T)": 1.94}, {"member": "LaI2(OH)", "ωB97M-V": 1.2, "PBE0-D3(BJ)": 1.29, "r²SCAN-D4": 1.34, "B2GP-PLYP-D3(BJ)": 1.28, "CCSD(T)": 1.34}, {"member": "La(OH)3", "ωB97M-V": 0.17, "PBE0-D3(BJ)": 0.33, "r²SCAN-D4": 0.33, "B2GP-PLYP-D3(BJ)": 0.3, "CCSD(T)": 0.34}], "agreement": {"margin": 0.05, "all methods": {"on_each_member's_sign": {"agree": 3, "disagree": 0}, "on_each_pair's_order": {"agree": 3, "disagree": 0}}, "PBE0-D3(BJ) against ωB97M-V": {"on_each_member's_sign": {"agree": 3, "disagree": 0}, "on_each_pair's_order": {"agree": 3, "disagree": 0}, "mean_difference": 0.0933, "mean_absolute_difference_as_percent_of_the_mean_size": 8.7, "mean_absolute_difference_in_changes_between_members_as_percent_of_their_mean_size": 7.8}, "r²SCAN-D4 against ωB97M-V": {"on_each_member's_sign": {"agree": 3, "disagree": 0}, "on_each_pair's_order": {"agree": 3, "disagree": 0}, "mean_difference": 0.13, "mean_absolute_difference_as_percent_of_the_mean_size": 12.1, "mean_absolute_difference_in_changes_between_members_as_percent_of_their_mean_size": 4.2}, "B2GP-PLYP-D3(BJ) against ωB97M-V": {"on_each_member's_sign": {"agree": 3, "disagree": 0}, "on_each_pair's_order": {"agree": 3, "disagree": 0}, "mean_difference": 0.0733, "mean_absolute_difference_as_percent_of_the_mean_size": 6.9, "mean_absolute_difference_in_changes_between_members_as_percent_of_their_mean_size": 7.2}, "CCSD(T) against ωB97M-V": {"on_each_member's_sign": {"agree": 3, "disagree": 0}, "on_each_pair's_order": {"agree": 3, "disagree": 0}, "mean_difference": 0.137, "mean_absolute_difference_as_percent_of_the_mean_size": 12.8, "mean_absolute_difference_in_changes_between_members_as_percent_of_their_mean_size": 4.2}}}, {"quantity": "the peak of the total cross section for ionisation by electrons, in Å²", "methods_and_checks": ["The binary-encounter-Bethe (BEB) model, on PySCF's Hartree–Fock orbitals with its threshold moved to DFT's ionisation energy, or on G₀W₀'s levels from ωB97X-D3(BJ). Both have core potentials beyond Ne. On 1 measured peak cross section of a transition metal's compound, BEB on Hartree–Fock's levels is off by 0.30 Å² (2.0%), but that is too few to judge."], "members": [{"member": "LaI3", "BEB on Hartree–Fock's levels": 20.6, "BEB on G₀W₀'s levels": 22.6}, {"member": "LaI2(OH)", "BEB on Hartree–Fock's levels": 17.5, "BEB on G₀W₀'s levels": 19.3}, {"member": "La(OH)3", "BEB on Hartree–Fock's levels": 10.6, "BEB on G₀W₀'s levels": 12.4}], "agreement": {"BEB on G₀W₀'s levels against BEB on Hartree–Fock's levels": {"on_each_member's_sign": {"agree": 3, "disagree": 0}, "on_each_pair's_order": {"agree": 3, "disagree": 0}, "mean_difference": 1.87, "mean_absolute_difference_as_percent_of_the_mean_size": 11.5, "mean_absolute_difference_in_changes_between_members_as_percent_of_their_mean_size": 2.0}}}, {"quantity": "the mean static electronic polarisability, in Å³", "methods_and_checks": ["ωB97M-V without its VV10 term, in PySCF, with all electrons in x2c-TZVPPall and diffuse functions. The polarisability is the electronic part alone, from the dipole in small static fields. The check that follows covers only the members that are marked as within it. On 16 measured polarisabilities (of hydrides, halides, three metallocenes and OsO4), ωB97M-V is off by a mean of 0.31 Å³ (3.6%), which passes the limit of 6% that was set beforehand, as do its trends."], "members": [{"member": "LaI3", "ωB97M-V": 23.4}, {"member": "LaI2(OH)", "ωB97M-V": 18.3}, {"member": "La(OH)3", "ωB97M-V": 8.17}]}]}